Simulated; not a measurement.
{"formula": "Hf3ZrN2", "space_group": "P-3m1", "property": "relaxed structure and formation energy", "method": {"name": "r²SCAN", "program": "dft", "known_error": "On compounds other than oxides and halides in our tests, it missed measured formation enthalpies by 0.06 eV per atom and volumes by 1.6% on average. Its competing phases and elements may have used any of our builds. Put on one zero, their energies agreed within 0.13 meV per atom in nine of ten, but about one magnetic run in fifty ended in another state."}, "notes": ["A learned potential took the relaxation's first steps, and DFT finished it. No distortion of lower symmetry was looked for, except any that an order of spins or orbitals brings, so the crystal may be unstable against one.", "The values with spin–orbit coupling rest on a further run, with no atom moved. All the others leave it out.", "The hull is built from a list of measured and predicted phases of these elements, in the same method. Most of those were relaxed by a learned potential and then loosely by DFT, which in a few left the potential's cell as it was.", "In our tests the cohesive energies of 22 transition metals missed by 0.4 eV per atom on average, and a compound carries its elements' errors in proportion.", "The states at the Fermi level are averaged over about 0.1 eV.", "A label such as N1 counts that element's sites, in the structure's order.", "The formation energy is relative to hcp Hf, ω-Zr (lower in r²SCAN than its usual form) and N₂ molecules."], "structure": {"cell": {"a": 6.478, "c": 5.189}, "sites": [["Hf", "6i", 0.1675, 0.8325, 0.2419], ["Zr", "2d", "1/3", "2/3", 0.7422], ["N", "1a", 0, 0, 0], ["N", "3e", 0.5, 0, 0]], "relaxed_in": "r²SCAN", "before_relaxation": {"source": "a calculated one from the Alexandria database", "space_group": "P-3m1", "cell": {"a": 6.501, "c": 5.209}, "sites": [["Hf", "6i", 0.1678, 0.8322, 0.2397], ["Zr", "2d", "1/3", "2/3", 0.7401], ["N", "1a", 0, 0, 0], ["N", "3e", 0.5, 0, 0]]}}, "values": {"formation_energy_eV_per_atom": -1.358, "energy_above_hull_meV_per_atom": 8, "cohesive_energy_eV_per_atom": 7.08, "band_gap_eV": 0.0, "states_at_fermi_level_per_eV_per_atom": 0.72, "unenhanced_sommerfeld_coefficient_mJ_per_K2_per_mol_of_atoms": 1.69, "density_g_per_cm3": 11.53, "volume_Å3_per_atom": 15.72, "magnetic_order": "none", "formation_energy_with_spin_orbit_eV_per_atom": -1.36, "band_gap_with_spin_orbit_eV": 0.0, "states_at_fermi_level_with_spin_orbit_per_eV_per_atom": 0.72, "dimensions_of_bonding": 3, "is_polar": false, "nearest_neighbours_Å": {"Hf–N": 2.25, "Zr–N": 2.3}, "neighbours": {"Hf": "3 N (2 at 2.25 and 1 at 2.26 Å), 8 Hf at 3.14 to 3.27 Å and 4 Zr (2 at 3.19 and 2 at 3.24 Å)", "Zr": "3 N at 2.30 Å and 12 Hf (6 at 3.19 and 6 at 3.24 Å)", "N1": "6 Hf at 2.26 Å [NHf₆ octahedron]", "N2": "4 Hf at 2.25 Å and 2 Zr at 2.30 Å [NHf₄Zr₂ octahedron]"}, "lowest_mixture_of_other_formulas": [{"formula": "Hf3N2", "space_group": "R-3m", "share_of_atoms": 0.417, "formation_energy_eV_per_atom": -1.608, "structure_is_from": "the Materials Project"}, {"formula": "Hf3N", "space_group": "P6_322", "share_of_atoms": 0.333, "formation_energy_eV_per_atom": -1.051, "structure_is_from": "Alexandria"}, {"formula": "Zr2N", "space_group": "P4_2/mnm", "share_of_atoms": 0.25, "formation_energy_eV_per_atom": -1.38, "structure_is_from": "the Materials Project"}], "energy_above_that_mixture_meV_per_atom": 8}, "notes_on_the_results": {"notes": ["Through its 3 N, Hf shares edges with 2 Hf and 1 Zr, and corners with 7 Hf (Hf–N–Hf 92 to 180°) and 2 Zr. Through its 3 N, Zr shares edges with 3 Hf, and corners with 6 Hf and 3 Zr (Zr–N–Zr 180°).", "Another structure of this formula, one from Alexandria in space group C2/m, lies 1 meV per atom above the crystal, which counts as a tie, and has nearly the same volume.", "No lower state came from starting with parallel spins. The first, coarse run had moments, which died in the relaxation."]}, "run_times": {"relaxation_and_ground_state": ["The learned potential PET-MAD, first guess at the structure, which DFT may not use (12 atoms): 13 s on 4 vCPUs (AMD EPYC).", "r²SCAN single point, 5 runs (12 atoms): from 13 s (180 k-points, light settings) to 27 s (576 k-points) on 4 vCPUs (AMD EPYC), summing to 1.7 min.", "r²SCAN relaxation, 2 runs (12 atoms): 15 s (576 k-points, 4 steps) and 22 s (243 k-points, spin-polarised, 6 steps) on 16 vCPUs (AMD EPYC).", "r²SCAN single point with band energies (12 atoms, 252 k-points, bands at 169 k-points): 13 s on 16 vCPUs (AMD EPYC).", "r²SCAN single point with density of states (12 atoms, 150 k-points, 1,200-point k-mesh for the density of states): 14 s on 16 vCPUs (AMD EPYC).", "r²SCAN+SOC single point with density of states (12 atoms, 150 k-points, 1,200-point k-mesh for the density of states): 41 s on 16 vCPUs (AMD EPYC).", "Together these used 36 vCPU-minutes."]}}